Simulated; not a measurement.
{"formula": "ZrNiSn", "space_group": "F-43m", "property": "the elastic constants, and the bulk, shear and Young's moduli, in HSE06", "method": {"name": "small strains in HSE06, starting from the crystal as relaxed in HSE06", "program": "dft", "run_in": "HSE06", "as_run": ["The DFT code strained the relaxed crystal in HSE06. Its stresses are corrected for a coarse k-mesh by runs of r²SCAN."], "in_general": "The crystal is relaxed in HSE06, with D3 dispersion if its ground state is in HSE06+D3 or has layers, chains or molecules, and strained slightly along each independent direction, in its magnetic order. Each cell's atoms are relaxed on a coarse k-mesh, and r²SCAN's change of stress on a fine one corrects for that, except in magnetic, correlated or nearly gapless insulators. The moduli are Hill's means at 0 K. The DFT code relaxes the crystal and each strained cell's atoms, and gives the stresses. Our own scripts combine them and fit the constants."}, "notes": ["The DFT code strained the relaxed crystal in HSE06. Its stresses are corrected for a coarse k-mesh by runs of r²SCAN."], "values": {"bulk_modulus_in_HSE06_in_GPa": 134, "shear_modulus_in_HSE06_in_GPa": 83, "Young's_modulus_in_HSE06_in_GPa": 206}, "structure": {"cell": {"a": 6.096}, "sites": [["Zr", "4a", 0, 0, 0], ["Ni", "4c", 0.25, 0.25, 0.25], ["Sn", "4b", 0.5, 0.5, 0.5]], "relaxed_in": "HSE06", "starting_structure": "a calculated one from the Materials Project"}, "notes_on_the_results": {"notes": ["Elastic constants in GPa (atoms relaxed under strains of about 1%): C₁₁ = 259, C₁₂ = 71.7, C₄₄ = 76.4.", "A polycrystal, by Hill's mean: bulk modulus 134 GPa, shear modulus 82.8 GPa, Young's modulus 206 GPa, Poisson's ratio 0.24.", "Held at the hybrid's lattice and not its own, and with its atoms relaxed, r²SCAN gives a bulk modulus of 137 GPa and a shear modulus of 82.8 GPa."]}, "run_times": {"this_calculation": ["r²SCAN relaxation in a fixed cell for the elastic constants, 3 runs (3 atoms, 1,024 k-points): from 8 s (1 step) to 89 s (5 steps) on 4 vCPUs (AMD EPYC), summing to 3.1 min.", "HSE06 relaxation in a fixed cell for the elastic constants, 2 runs (3 atoms, 5×5×5 k-mesh, 3 steps): 34 to 47 s each on 16 vCPUs.", "r²SCAN single point for the elastic constants, 4 runs (3 atoms): from 4 s (5×5×5 k-mesh) to 16 s (1,024 k-points) on 4 vCPUs (AMD EPYC), summing to 36 s.", "Together these used 36 vCPU-minutes."]}}